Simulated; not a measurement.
{"formula": "BeSiAsP", "space_group": "I2_12_12_1", "property": "point defect", "of": {"defect": "Nb on Si's site"}, "method": {"name": "r²SCAN supercell at one k-point, searched from several starting structures in PBEsol, corrected for its size, and set against HSE06's band edges", "program": "VASP 6.6.1, with our DFT code for the band edges and the permittivity, and pydefect 0.10.1 for the correction"}, "notes": ["Charges from +1 to −3 were calculated, in a supercell of 48 atoms whose images lie 9.8 Å apart. There, at one mean-value k-point, away from Γ, VASP relaxed 21 defect structures with PBEsol, and then, with r²SCAN, the best at each charge that the defect held. A relaxation stops, often at its first step in the second functional, once it is predicted to gain under 4 meV more in the first or 8 meV in the second, and that gain is counted. One that runs out of steps may have up to 50 meV left. The size correction (after Kumagai and Oba) uses a static permittivity of 10.1 to 10.5 by axis.", "Where Nb has a partly filled d or f shell, its levels are less sure, since r²SCAN misplaces such a shell.", "The remaining notes are on the crystal's structure and ground state.", "The gap in r²SCAN is typically 20 to 30% too narrow, by our tests."], "caution": "Some of these results are doubtful; see the notes after them.", "structure": {"cell": {"a": 5.221, "b": 5.233, "c": 10.416}, "sites": [["Be", "4c", 0, 0.25, 0.119], ["Si", "4c", 0, 0.25, 0.6213], ["As", "4a", 0.7692, 0, 0.25], ["P", "4b", 0.25, 0.0107, 0]], "relaxed_in": "r²SCAN", "starting_structure": "a calculated one from the Open Quantum Materials Database"}, "values": {"host_band_gap_eV": 1.53, "stable_charges": [1, 0, -1], "transition_levels": [{"charges": "+1/0", "above_valence_band_eV": 0.55, "below_conduction_band_eV": 0.98}, {"charges": "0/-1", "above_valence_band_eV": 1.34, "below_conduction_band_eV": 0.19}], "formation_energy_with_fermi_level_at_valence_band_top_eV": {"+1": 2.02, "0": 2.58, "-1": 3.91, "-2": 6.37}, "formation_energy_with_fermi_level_in_mid_gap_eV": 2.58, "growth_for_these_energies": {"favours_the_defect": "most", "chemical_potentials_from_elements_at_0_K_eV": {"Nb": -1.62, "Si": -0.47}, "in_equilibrium_with": ["the phases into which the crystal would decompose, in its place", "solid BeSiAs₂ from the Materials Project", "solid BeSiP₂ from the Materials Project", "solid BeAs₂ (structure by analogy)", "solid Be₃P₂ (structure by analogy)", "solid NbP from the Materials Project"]}, "unpaired_electrons": {"+1": 0, "0": 1, "-1": 2}, "capture_of_a_carrier": {"charge_before": 1, "captures": "electron", "zero_phonon_line_eV": 0.98, "relaxation_energy_eV": 0.09, "mean_phonon_energy_meV": null, "huang_rhys_factor": null, "classical_barrier_to_nonradiative_capture_eV": null, "emission_peak_if_radiative_eV": 0.89, "emission_width_at_300_K_eV": 0.16}}, "ground_state": {"method": "r²SCAN", "program": "our DFT code", "energy_above_hull_meV_per_atom": 8, "magnetic_order": "none"}, "notes_on_the_results": {"notes": ["Aligned by the mean electrostatic potential, HSE06's valence-band top lies 0.27 eV below r²SCAN's, and its conduction-band bottom 0.09 eV above r²SCAN's, whose gap is 1.17 eV with the supercell's settings. Unless it is said below, a deep level stays put while those edges move, so its depth changes by that edge's shift.", "At a charge of +1, it has 2 P at 2.41 Å and 2 As at 2.47 Å, where Si had 2 P at 2.27 Å and 2 As at 2.34 Å. At a charge of 0, with one unpaired electron and 81% of the atoms' spin on one Nb, it has 2 P at 2.41 Å and 2 As at 2.48 Å, where Si had 2 P at 2.27 Å and 2 As at 2.34 Å. At a charge of −1, with two unpaired electrons and 83% of the atoms' spin on one Nb, it has 2 P at 2.43 Å and 2 As at 2.50 Å, where Si had 2 P at 2.27 Å and 2 As at 2.34 Å.", "These energies put the crystal 8 meV per atom above its competing phases of other formulas, which is within the functional's error, so it is taken as level with them, which narrows the chemical potentials' range or fixes them.", "At a charge of +1 the defect can capture an electron from the conduction-band bottom, which frees 0.98 eV. The atoms then move, by 1.0 amu^½ Å in mass-weighted distance, and give 0.09 eV to phonons, so the emission peaks at 0.89 eV. Of that relaxation, 0.02 eV is the correction for the cell's size, mostly for the ions' polarisation beyond it. The motion and its forces are only those within the cell. They relax too little within the cell for the phonons' energy to be told from noise, but by a classical estimate the band is 0.16 eV wide at half its height at 300 K. As it came, that energy is 47 meV, for a Huang–Rhys factor of 1.9, which is only for information. The two states' parabolas cross 2.2 eV up, which is the classical barrier to capture without light. Any error in HSE06's gap passes into these energies. With so little relaxation the barrier can't be told from noise either. In our tests in GaN, this method's emission peaks were 0.15 to 0.9 eV too low.", "With the Fermi level at the valence-band top, the formation energy is 9.38 eV at a charge of −3. By these runs that charge is never stable, and in a larger cell the defect may not keep it.", "At a charge of −2, where it isn't stable, the last carriers may be the band's own, which only so small a cell holds near the defect. Each charge's spin was chosen at a k-point that splits degenerate levels, and in PBEsol unless another came close there, so a higher one may be the true one. Only the nearest neighbours are listed, so longer bonds may be left out.", "Another form of this crystal is 5 meV per atom lower, so this one may be unstable to a distortion that this supercell can't hold."], "on_the_method": {"known_error": "Twenty donors' levels were 0.15 eV from measured ones on average, but the seven deeper than 0.1 eV were 0.4 off and the worst 1.4; formation energies were 0.5 eV off for Schottky and Frenkel pairs, nearly all in halides, and a like calculation of neutral oxygen vacancies was 0.8 eV off."}}, "run_times": {"this_property": ["Our DFT code, r²SCAN single point (8 atoms, 72 k-points): 6 s on 4 vCPUs (AMD EPYC).", "Our DFT code, HSE06 single point with band energies, 2 runs (8 atoms, 5×5×5 k-mesh): 47 s (bands at 2 k-points) and 49 s (bands at 1 k-point) on 16 vCPUs (AMD EPYC).", "Our DFT code, r²SCAN single point with band energies (8 atoms, 128 k-points, bands at 4 k-points): 9 s on 4 vCPUs (AMD EPYC).", "Our DFT code, r²SCAN DFPT Γ-point phonons, permittivity and Born charges with their ground state (8 atoms, 144 k-points, 9×9×9 k-mesh for the density and further k-points of its own for the field's response): 36 s on 16 vCPUs (AMD EPYC).", "pydefect, finite-size charge corrections, 25 runs: 2 s each on 4 vCPUs (AMD EPYC), summing to 50 s.", "Its runs, timed or not, include those on the perfect crystal, and any on an element, but not those behind its hull of competing phases."]}}